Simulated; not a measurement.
{"formula": "CaRu(BO3)2", "space_group": "R-3", "property": "Bader charges", "method": {"name": "r²SCAN, with Bader's analysis of the density", "program": "our DFT code", "known_error": "In our tests on over 100 crystals, our DFT code's and VASP's mean charges of an element differed by 0.01 e in the median, and by about 0.3 e at most, in perchlorates, where our DFT code's match a calculation with all the electrons."}, "notes": ["A Bader charge is not an oxidation state: in a salt it's usually smaller, and in an alloy it also counts how the atoms share the space.", "Our own script averages the atoms' charges, and gives any maximum of the density on a bond between two like atoms of a non-metal or metalloid to those atoms.", "The remaining notes are on the crystal's structure and ground state.", "r²SCAN can choose the wrong magnetic order, or give one to a crystal that really has none."], "caution": "The crystal's structure or ground state is in some doubt; see the notes after the results.", "values": {"mean_charges_e": {"Ca": 1.66, "Ru": 1.98, "B": 2.41, "O": -1.41}, "mean_basin_volumes_Å3": {"Ca": 11.8, "Ru": 10.6, "B": 1.6, "O": 13.4}}, "structure": {"cell": {"a": 4.806, "c": 15.881}, "sites": [["Ca", "3a", 0, 0, 0], ["Ru", "3b", 0, 0, 0.5], ["B", "6c", 0, 0, 0.2369], ["O", "18f", 0.0333, 0.3013, 0.2403]], "relaxed_in": "r²SCAN", "starting_structure": "a calculated one from the Open Quantum Materials Database"}, "ground_state": {"method": "r²SCAN", "program": "our DFT code", "energy_above_hull_meV_per_atom": 69, "magnetic_order": "antiferromagnetic"}, "notes_on_the_results": {"notes": ["The remaining notes are on the crystal's structure and ground state.", "In its magnetic order, a distortion strains the crystal by up to 1.1% and shifts atoms by up to 0.02 Å, which is averaged out in the structure that is given.", "Without a U, the gap in r²SCAN of a compound with moments on an open d shell can be several times too narrow.", "The ground state leaves out spin–orbit coupling, which is strong on Ru, and can change or remove the moments, and with them the order and any gap."]}, "run_times": {"this_property": ["Our DFT code, r²SCAN single point with Bader charges (20 atoms, 256 k-points, spin-polarised): 64 s on 16 vCPUs (AMD EPYC)."]}}